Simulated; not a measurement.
{"formula": "BiFeO3", "space_group": "R3m", "property": "Bader charges", "method": {"name": "r²SCAN+U (U = 2.5 eV on Fe), with Bader's analysis of the density", "program": "our DFT code", "known_error": "In our tests on over 100 crystals, our DFT code's and VASP's mean charges of an element differed by 0.01 e in the median, and by about 0.3 e at most, in perchlorates, where our DFT code's match a calculation with all the electrons."}, "notes": ["A Bader charge is not an oxidation state: in a salt it's usually smaller, and in an alloy it also counts how the atoms share the space.", "Our own script averages the atoms' charges, and gives any maximum of the density on a bond between two like atoms of a non-metal or metalloid to those atoms.", "The values leave out spin–orbit coupling.", "The remaining notes are on the crystal's structure and ground state.", "A real form can lie above another if it is made at high pressure or temperature. DFT can also misrank two forms, as r²SCAN puts rutile above anatase, and hcp Co above bcc.", "In our tests on oxides, the gap in r²SCAN with a U missed measured ones by 0.5 eV on average, and was about as often too wide as too narrow.", "r²SCAN+U can choose the wrong magnetic order, or give one to a crystal that really has none."], "values": {"mean_charges_e": {"Bi": 1.91, "Fe": 1.91, "O": -1.27}, "mean_basin_volumes_Å3": {"Bi": 19.2, "Fe": 7.6, "O": 12.7}}, "structure": {"cell": {"a": 5.626, "c": 7.113}, "sites": [["Bi", "3a", 0, 0, 0], ["Fe", "3a", 0, 0, 0.4245], ["O", "9b", 0.1575, 0.8425, 0.2181]], "relaxed_in": "r²SCAN+U (U = 2.5 eV on Fe)", "starting_structure": "a calculated one from the Materials Project"}, "ground_state": {"method": "r²SCAN+U", "program": "our DFT code", "energy_above_hull_meV_per_atom": 23, "magnetic_order": "antiferromagnetic"}, "notes_on_the_results": {"notes": ["The remaining notes are on the crystal's structure and ground state.", "Another structure of this formula, a measured one (COD 2102909) in space group R3c, lies 20 meV per atom below the crystal."]}, "run_times": {"this_property": ["Our DFT code, r²SCAN+U single point with Bader charges (10 atoms, 7×7×7 k-mesh, spin-polarised): 48 s on 4 vCPUs (AMD EPYC)."]}}